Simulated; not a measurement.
{"property": "adsorption energy", "adsorbate": "Sn(NMe2)4", "adsorbate_name": "tetrakis(dimethylamido)tin", "adsorbate_formula": "C8H24N4Sn", "surface": "Ru(0001), with a quarter layer of O in hcp hollows (2×2)", "series": ["Adsorption of the compounds M(NMe2)4 on Ru(0001), with a quarter layer of O in hcp hollows (2×2), changing the central atom M", "Adsorption of Sn(NMe2)4 on metals with adsorbed O, changing the metal, with its usual cover of O", "Adsorption of Sn(NMe2)4 on the metals, nitrides and oxides that meet in selective deposition, changing the surface", "Adsorption of Sn(NMe2)4 on Ru(0001), changing how the surface is ended"], "definition": "The energy of the slab with one adsorbate, less those of the relaxed clean slab and the free adsorbate, so that a negative one means binding. It has no zero-point, thermal or spin–orbit term.", "method": "Plane-wave PAW DFT, with a dipole correction and Gaussian smearing of 0.2 eV, extrapolated to none. r²SCAN+rVV10 relaxed the slabs at a cutoff of 570 eV with a shifted 2×2 mesh, and their energies are single points with a shifted 3×3 mesh. rev-vdW-DF2 and vdW-DF2 each relaxed the lowest structure and its references again, with no search of its own (so a looser form may be lower in it) and with the slab scaled to its own lattice, at 510 eV (570 for vdW-DF2). The free adsorbate is in a box, at Γ with 0.01 eV of smearing, relaxed from a conformer that the learned potential OrbMol chose. The DFT code's cutoffs are the middle of a smooth edge, and its single points have its search for lower electronic states. The slab's runs have no spin.", "slab": "The slab was cut from the bulk crystal, with 4 atomic layers. The lowest 2 are held at the bulk's places. Its cell has 64 Ru and 4 O, and one adsorbate on one side, which is 0.99 per nm².", "search": "The learned potential PET-MAD with D3 and another learned potential proposed poses from 240 starts and 48 further moves. DFT took a few steps in 10 trials, and went on to relax 4. The search was for the whole molecule, and didn't look for its reactions, whose products may lie much lower. Starts were put in contact, so a barrier may lie between the gas and a structure here.", "known_errors": "This sort of face wasn't checked against measurements. On others r²SCAN+rVV10 mostly bound small adsorbates too strongly, with mean errors of 23% for atoms, radicals and CO on bare metals, 31% for other molecules there and 41% on bare conducting compounds. Against the RPA on its own structures, on Cu, Ru, Mo and TiN, r²SCAN+rVV10 bound molecules more strongly by 0.42 eV on average (44%, in 38 cases), and atoms and radicals by 0.45 eV (12%, in 17). rev-vdW-DF2 did so by 21% and 13%. In 70 random cases, two searches that were at least as thorough as this one differed by over 0.05 eV in five (by up to 1.2 eV, or about 50%), and in a sixth only one of them found a minimum with the molecule whole. So a lower structure is missed in a few per cent or more. In 25 cases, 1.3 to 2 times the area moved the energy by 0.02 eV on average (1%), and 0.19 at most. On ten metallic faces two more held layers moved CO's and O's energies by 0.06 eV on average (2%), and by 0.13 at most.", "adsorption_energy_eV": {"r²SCAN+rVV10": -3.18, "rev-vdW-DF2": -2.79, "vdW-DF2": -1.87}, "agreement": "The 3 functionals agree on the sign. They span 1.31 eV, or 41% of r²SCAN+rVV10's value.", "lower_product_from_another_start": {"about": "So in r²SCAN+rVV10 the whole adsorbate is at best metastable. The barrier to this wasn't calculated and may be high, and other products may lie lower.", "binding": "It is split into C6H18N3Sn (bonded to the surface's Ru) and C2H6N (bonded to the surface's Ru). Within the adsorbate 1 Sn–N bond opened.", "energy_from_the_same_zero_eV": {"r²SCAN+rVV10": -3.82, "rev-vdW-DF2": -3.48, "vdW-DF2": -2.56}}, "in_r²SCAN+rVV10": {"geometry": {"about": "A bond here is a distance within 0.4 Å of the sum of two covalent radii, or 0.3 Å with H.", "binding": "2 of its N are each bonded to 1 Ru of the surface; its Sn is bonded to 2 Ru of the surface. Within the slab 2 Ru–O bonds opened and 2 Ru–O bonds formed.", "bonds_to_the_surface": {"adsorbate N (which had bonds to 2 C and 1 Sn) to surface Ru (which had 1 O among its neighbours)": {"ang": [2.15], "bond_index_ICOBI": [0.46]}, "adsorbate Sn (which had bonds to 4 N) to surface Ru (which had 1 O among its neighbours)": {"ang": [2.83, 2.89], "bond_index_ICOBI": [0.32, 0.26]}, "adsorbate N (which had bonds to 2 C and 1 Sn) to surface Ru": {"ang": [2.23], "bond_index_ICOBI": [0.42]}}, "height_of_its_lowest_N_over_the_outermost_O_ang": 1.02, "its_most_changed_bonds_free_and_adsorbed_ang": {"Sn–N": [[2.033, 2.396], [2.033, 2.315], [2.033, 2.089], [2.033, 2.074]], "C–N": [[1.451, 1.465], [1.451, 1.464], [1.451, 1.463], [1.45, 1.439]], "C–H": [[1.098, 1.112], [1.102, 1.093], [1.102, 1.094], [1.091, 1.098]]}, "largest_move_in_the_slab_but_for_H_ang": {"O": 2.66}, "shortest_distance_to_its_periodic_images_ang": 2.91}, "parts_of_the_energy_eV": {"straining_the_slab": 0.67, "straining_the_adsorbate": 2.56, "between_its_periodic_images_without_the_slab": -0.06, "joining_the_two_in_those_shapes": -6.35}, "rVV10's_term_within_the_whole_eV": -1.49, "bader_charges_e": {"net_on_the_adsorbate's_atoms": -0.08, "at_its_closest_bonds_before_and_after": {"adsorbate Sn (which had bonds to 4 N)": [2.14, 1.71], "surface Ru (which had 1 O among its neighbours)": [0.24, 0.21], "adsorbate N (which had bonds to 2 C and 1 Sn)": [-1.23, -1.1], "surface Ru": [-0.01, 0.19]}}, "dipole_of_the_free_adsorbate_debye": 0.0, "work_function_clean_and_covered_eV": [5.29, 4.31], "d_band_centre_of_the_clean_site_from_the_fermi_level_eV": {"Ru": -1.81}, "other_relaxed_structures": [{"binding": "Its Sn is bonded to 2 Ru of the surface; 2 of its N are each bonded to 1 Ru of the surface.", "closest_bonds": ["adsorbate Sn (which had bonds to 4 N) to surface Ru (which had 1 O among its neighbours), 2.87 Å", "adsorbate N (which had bonds to 2 C and 1 Sn) to surface Ru, 2.21 Å"], "energy_from_the_same_zero_eV": -2.97}, {"binding": "Its Sn is bonded to 1 O and 1 Ru of the surface; 2 of its N are each bonded to 1 Ru of the surface. Within the slab 1 Ru–O bond opened and 1 Ru–O bond formed.", "closest_bonds": ["adsorbate Sn (which had bonds to 4 N) to surface Ru (which had 1 O among its neighbours), 2.73 Å", "adsorbate N (which had bonds to 2 C and 1 Sn) to surface Ru (which had 1 O among its neighbours), 2.16 Å"], "energy_from_the_same_zero_eV": -2.9}], "structure": {"about": "In Å, from the slab's nearest atom, with z along the outward normal.", "cell_ang": [[10.788, 0.0, 0.0], [-5.394, 9.343, 0.0], [0.0, 0.0, 31.0]], "adsorbate": ["Sn 1.99 1.27 2.49", "C 0.40 3.80 3.42", "N 1.18 2.66 3.83", "C 1.82 2.93 5.10", "H 1.00 4.73 3.33", "H -0.40 4.00 4.14", "H -0.06 3.64 2.45", "H 2.59 2.19 5.33", "H 1.07 2.90 5.91", "H 2.28 3.93 5.13", "C 3.45 -1.16 3.91", "N 2.53 -0.04 4.00", "C 1.70 -0.19 5.18", "H 4.06 -1.12 3.02", "H 2.92 -2.12 3.89", "H 4.12 -1.17 4.79", "H 2.29 -0.03 6.10", "H 0.88 0.53 5.18", "H 1.27 -1.20 5.25", "C 4.08 3.53 2.98", "N 4.09 2.23 2.30", "C 5.10 1.43 3.00", "H 4.99 4.10 2.75", "H 3.21 4.12 2.71", "H 4.07 3.37 4.06", "H 6.08 1.92 2.96", "H 5.19 0.44 2.57", "H 4.80 1.32 4.05", "C -1.19 1.05 2.61", "N -0.11 0.18 2.13", "C -0.24 -1.10 2.84", "H -1.01 1.36 3.65", "H -2.17 0.56 2.54", "H -1.24 2.00 2.04", "H 0.65 -1.71 2.68", "H -1.13 -1.65 2.49", "H -0.36 -0.93 3.91"], "nearest_atoms_of_the_slab": ["Ru 0.00 0.00 0.00", "Ru -1.24 2.30 -0.11", "Ru 4.09 2.29 0.07", "O 6.87 0.75 1.06", "O 4.12 5.48 1.06", "O 2.68 -1.58 1.20", "O -1.27 5.34 1.15", "Ru -1.28 -2.26 -0.06", "Ru 0.15 4.61 -0.03", "Ru 5.43 -0.05 -0.05", "Ru -2.56 -0.09 -0.08", "Ru 1.44 2.35 -0.07", "Ru 2.69 4.62 -0.03", "Ru 5.56 4.63 -0.02", "Ru 2.77 0.01 0.01", "Ru 1.40 -2.35 -0.07", "Ru 6.82 2.41 -0.03", "Ru 4.15 -2.31 0.02", "Ru -2.69 4.59 -0.02"]}}, "as_the_other_functionals_relaxed_it": {"rev-vdW-DF2": {"lattice_longer_by_percent": 0.5, "bond_from_its_N_to_Ru_ang": 2.15}, "vdW-DF2": {"lattice_longer_by_percent": 3.6, "bond_from_its_N_to_Ru_ang": 2.23}}, "orbital_levels_from_the_vacuum_eV": {"about": "An empty level within 1.2 eV of the vacuum is left out.", "r²SCAN+rVV10": {"free_adsorbate": {"highest_filled": -4.72}}}, "runs_below": "They are those on the slab with its adsorbate, and any that ran out of memory. The references' had like inputs, and are left out with their warnings. The first steps were stopped after six on purpose, which the DFT code can call a failure.", "run_times": ["run in the DFT code that needed more memory: 44 s on 8 vCPUs (AMD EPYC).", "relaxations with a learned potential, and not DFT (105 atoms): 51 s on one shared H100.", "search for poses with the learned potential PET-MAD-S 1.6.0 and D3 (105 atoms): 1,807 s on 16 vCPUs (AMD EPYC).", "r²SCAN+rVV10 first steps from several poses in the DFT code, 3 runs (105 atoms): 870 to 3,149 s each on 8 vCPUs (Intel Xeon).", "r²SCAN+rVV10 relaxation, 4 runs (105 atoms): 265 to 1,977 s each on 8 vCPUs (AMD EPYC, Intel Xeon).", "r²SCAN+rVV10 single point, 4 runs (105 atoms): 356 to 658 s each on 16 vCPUs (AMD EPYC, Intel Xeon).", "rev-vdW-DF2 relaxation, 2 runs (105 atoms): 498 to 867 s each on 8 vCPUs (AMD EPYC).", "rev-vdW-DF2 single point, 2 runs (105 atoms): 79 to 138 s each on 16 vCPUs (AMD EPYC, Intel Xeon).", "vdW-DF2 relaxation, 2 runs (105 atoms): 418 to 1,742 s each on 8 vCPUs (AMD EPYC, Intel Xeon).", "vdW-DF2 single point, 2 runs (105 atoms): 168 to 210 s each on 16 vCPUs (Intel Xeon)."]}